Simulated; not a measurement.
{"title": "HBr breaking the Si–Si dimer bond of (*Si)₂(*SiH)Si(OH), on Si(100)-(2×1), with one OH and one H on each dimer, and every OH on the same side of the row", "sort": "cleavage of a dimer bond", "process": "chemical etching, by neutral molecules or atoms in a vacuum, with no ions, light or solvent", "equation": "(*Si)₂(*SiH)Si(OH) + HBr(g) → (*Si)₂SiBr(OH) + *SiH₂", "notation": "A star marks an atom that is bound to the rest of the solid, a dot a dangling bond, and (g) one molecule or atom in the gas.", "surface": "Si(100)-(2×1), with one OH and one H on each dimer, and every OH on the same side of the row.", "molecules": ["HBr, hydrogen bromide"], "series": [{"series": "A molecule breaks one of a surface atom's bonds (the proton's relay: none; the surface: Si(100)-(2×1), with one OH and one H on each dimer, and every OH on the same side of the row; the site: 1; the bond: to *SiH (a dimer bond); the atom's end groups: (OH); the atom's bonds to the solid: 3)", "what_changes": "the etchant", "here": "HBr"}, {"series": "A molecule breaks one of a surface atom's bonds (the etchant: HBr; the proton's relay: none; the surface: Si(100)-(2×1), with one OH and one H on each dimer, and every OH on the same side of the row; the site: 1; the atom's end groups: (OH); the atom's bonds to the solid: 3; the kind of bond: one to the solid)", "what_changes": "the bond", "here": "to *SiH (a dimer bond)"}, {"series": "A molecule breaks one of a surface atom's bonds (the etchant: HBr; the proton's relay: none; the atom's end groups: (OH); the atom's bonds to the solid: 3; the kind of bond: one to the solid)", "what_changes": "the surface and its site, and where an atom has unlike bonds the one that breaks", "here": "Si(100)-(2×1), with one OH and one H on each dimer, and every OH on the same side of the row; site 1; (*Si)₂(*SiH)Si(OH); bond to *SiH (a dimer bond)"}], "method": {"slab": "The slab was cut from the bulk crystal, with 7 atomic layers and an H-capped back. The lowest 2 layers and their H are held. The best arrangements from annealing with the learned potential PET-MAD-S were at most 0.01 eV lower in DFT. For this record DFT relaxed all but the 32 held atoms of the slab's 84 (Si₅₆H₂₄O₄), in a periodic cell of 10.87 by 10.87 Å at 90° (1.18 nm²) that is 27.5 Å high.", "dft": "Plane-wave PAW DFT, with a cutoff of 540 eV (around which the plane waves fade out), a 2×2 mesh of k-points shifted from Γ by 0.5 and 0.5 of a step, Gaussian smearing of 0.01 eV and a dipole correction. Each gas is one molecule in a box, at the same cutoff. Structures were converged on r²SCAN+rVV10's own forces, to 0.03 eV/Å unless a doubt says otherwise, by our optimiser, in which a learned potential only chooses the next point. Each energy is then a single point with a search for lower electronic states, magnetic ones included. The values in HSE06-D3(BJ), rev-vdW-DF2, RPBE and ωB97M-V are such single points on r²SCAN+rVV10's structures, and not those methods' own minima or saddles. RPBE has no dispersion term, so can put a state that dispersion binds, as it does a large adsorbed molecule, far too high.", "search": "Paths were searched with the potential PET-MAD (PET-MAD-S 1.6, learned from r²SCAN without spin), with D3(BJ) added. From 1 choice of reacting atoms it relaxed 152 poses with the bonds half made, tried to climb from 5 of them to saddles, and drove the bonds from 16 other starts, and found 3 paths, repeats included. 3 of the lowest paths were then tried in DFT. The record gives one that runs downhill from the gas if there is one, and otherwise the lowest, preferring those without side reactions. Each saddle has a negative curvature in DFT, and was followed down on both sides. A lower path, or another reaction altogether, may exist. Any barrier between the gas and the path's start wasn't searched for in DFT. Beside those counts, a second search from 22 new starts, with another learned potential, offered DFT one further path. The lowest product was also sought by a second search, from new starts. Adsorbed forms were then sought again, by 113 relaxations on PET-MAD, this time also keeping those in which a proton passes to a base. DFT relaxed none of the new forms.", "clusters": "A value “on a cluster” is the slab's in ωB97M-V, plus the named method's less ωB97M-V's on H15BrOSi9, which is cut from each structure around the reacting atoms, with H on its 12 cut bonds. A gas is its own cluster. Those runs are the DFT code's, all-electron and scalar-relativistic, with the functionals in x2c-TZVPPall with added diffuse functions, and with no counterpoise correction. CCSD(T) is on restricted Hartree–Fock orbitals, with a frozen core and frozen natural orbitals, in x2c-TZVPPall, and MP2 adds the step to x2c-QZVPPall with diffuse functions, without extrapolating. Whatever the cluster leaves out, such as most of a molecule's binding by dispersion, stays the hybrid's. As a test of the cut, the change from r²SCAN+rVV10 to ωB97M-V in the barrier differs by 0.06 eV between cluster and slab, or 6% of that value.", "zero_point_terms": "They are harmonic, from the vibrations of 11 atoms at and around the reacting bonds, with all the others held.", "warnings": "The optimiser's points go through the program's interface for dynamics, which can warn of a trajectory's energy whenever the search jumps to an unrelated structure. A real change of electronic state at a given structure shows against its single point, and is then listed as a doubt."}, "known_errors": ["Where 17 saddles from the same search were set against experiments, mostly for small molecules on silicon and metals, r²SCAN+rVV10's energy from the gas was off by 0.38 eV on average (70% of their mean size), and too low in 16. Against seven measured activation energies of eliminations from silanes, halodisilanes and germanes in the gas, r²SCAN+rVV10 with zero-point terms was off by 0.18 eV on average (8%), and missed our mark on the changes between like reactions (0.28 eV off, or about 100% of their mean size). On those molecules ωB97M-V (7%) and CCSD(T) (5%) met our marks. The highest step of one atom's removal didn't predict the measured activation energies of eight whole etches of Si and SiO₂, and missed our mark. Three of those, all by halogens or their atoms, had a stage for which no path to a stable product was found, and the other five were off by 0.8 eV on average (about 80%).", "In a random 44 steps with a whole barrier, a harder search from another seed moved that by a mean 0.04 eV (3%), and lowered no highest saddle by over 0.05 eV, but in two it found only a barrier 0.3 or 0.5 eV (5 or 48%) higher. Of eight with a partial or stray path, it lowered one by 1.05 eV (75% of those barriers' mean). Of 11 with no barrier, it gave a saddle in one. ", "Energies are electronic ones, extrapolated to no smearing, with no zero-point, thermal or entropy terms and no spin–orbit coupling. They hold for this slab and coverage, and the slab's size wasn't varied for this case.", "A lower adsorbed form may still lie nearby. "], "reacting_bonds": {"mechanism_searched": "The reacting Si atom gains Br, and the Si atom from which it parts gains H.", "site_and_mechanism": "directly", "bonds_to_form": ["Si49–Br85", "Si52–H86"], "bonds_to_break": ["Br85–H86", "Si49–Si52"]}, "outcome": "One saddle was found on the path.", "values": [{"quantity": "barrier", "definition": "The energy of the saddle less that of the path's start.", "eV": {"r²SCAN+rVV10": 1.0, "CCSD(T) on a cluster": 1.18, "HSE06-D3(BJ)": 1.1, "rev-vdW-DF2": 0.95, "RPBE": 1.17, "ωB97M-V": 1.17}, "agreement": "The slab's 4 methods with dispersion span 0.22 eV, or 22% of r²SCAN+rVV10's value.", "zero_point_term_to_add_eV": {"r²SCAN+rVV10": -0.06}}, {"quantity": "saddle's energy from the gas", "definition": "The energy of the saddle less that of the reactants apart. It's negative where the saddle lies below the gas's level.", "eV": {"r²SCAN+rVV10": 0.49, "CCSD(T) on a cluster": 0.8, "HSE06-D3(BJ)": 0.59, "rev-vdW-DF2": 0.47, "RPBE": 1.08, "ωB97M-V": 0.78}, "agreement": "The slab's 4 methods with dispersion agree on the sign, and span 0.31 eV, or 63% of r²SCAN+rVV10's value. RPBE, without dispersion, has the same sign as r²SCAN+rVV10.", "zero_point_term_to_add_eV": {"r²SCAN+rVV10": -0.01}}, {"quantity": "reverse barrier", "definition": "The energy of the saddle less that of the path's end.", "eV": {"r²SCAN+rVV10": 1.53, "CCSD(T) on a cluster": 1.89, "HSE06-D3(BJ)": 1.63, "rev-vdW-DF2": 1.4, "RPBE": 1.32, "ωB97M-V": 1.94}, "agreement": "The slab's 4 methods with dispersion span 0.54 eV, or 35% of r²SCAN+rVV10's value.", "zero_point_term_to_add_eV": {"r²SCAN+rVV10": -0.08}}, {"quantity": "adsorption energy", "definition": "The energy of the path's start less that of the reactants apart. It's negative where the gas binds, and includes a proton's move to a base. Only places near the reacting sites were searched.", "eV": {"CCSD(T) on a cluster": -0.38, "rev-vdW-DF2": -0.48, "RPBE": -0.08}, "zero_point_term_to_add_eV": {"r²SCAN+rVV10": 0.05}}, {"quantity": "reaction energy", "definition": "The energy of the path's end less that of the reactants apart. It's negative where the step releases energy. The product is the minimum in which this path ends, and may not be the lowest.", "eV": {"r²SCAN+rVV10": -1.04, "CCSD(T) on a cluster": -1.09, "HSE06-D3(BJ)": -1.04, "rev-vdW-DF2": -0.93, "RPBE": -0.24, "ωB97M-V": -1.15}, "agreement": "The slab's 4 methods with dispersion agree on the sign, and span 0.22 eV, or 21% of r²SCAN+rVV10's value. RPBE, without dispersion, has the same sign as r²SCAN+rVV10.", "zero_point_term_to_add_eV": {"r²SCAN+rVV10": 0.08}}], "rate_constants": {"about": "log₁₀ of rates in s⁻¹ over one saddle at one site, by harmonic transition-state theory. Each takes its method's energies, and r²SCAN+rVV10's quantum vibrations of the atoms that the zero-point terms cover, with those under 50 cm⁻¹ raised to that. The spread is that of the methods with dispersion. It isn't the whole error, since tunnelling, other paths, anharmonic motion and the other atoms' entropy are left out. None is given where a barrier is too low for the theory, or from a molecule that the method binds by under 3kT. They haven't been checked against measurements, and aren't rates of growth or etching.", "tables": [{"of": "From the gas over the saddle. It's for a free site and an ideal gas at 1 Torr, and holds while adsorbed molecules mostly desorb again. None is given where they would mostly fill the site.", "rates": [{"celsius": 25, "log10_per_second": {"r²SCAN+rVV10": -5.7, "CCSD(T) on a cluster": -11.0, "HSE06-D3(BJ)": -7.3, "rev-vdW-DF2": -5.3, "RPBE": -15.7, "ωB97M-V": -10.6}, "spread_in_decades": 5.7}, {"celsius": 250, "log10_per_second": {"r²SCAN+rVV10": -2.2, "CCSD(T) on a cluster": -5.2, "HSE06-D3(BJ)": -3.1, "rev-vdW-DF2": -1.9, "RPBE": -7.9, "ωB97M-V": -5.0}, "spread_in_decades": 3.3}, {"celsius": 600, "log10_per_second": {"r²SCAN+rVV10": -0.2, "CCSD(T) on a cluster": -2.0, "HSE06-D3(BJ)": -0.7, "rev-vdW-DF2": 0.0, "RPBE": -3.6, "ωB97M-V": -1.8}, "spread_in_decades": 2.0}]}, {"of": "From the path's start over the saddle. The molecule can desorb instead, so this doesn't rank gases by how readily they react.", "rates": [{"celsius": 25, "log10_per_second": {"r²SCAN+rVV10": -3.3, "CCSD(T) on a cluster": -6.4, "HSE06-D3(BJ)": -5.1, "rev-vdW-DF2": -2.6, "RPBE": null, "ωB97M-V": -6.2}, "spread_in_decades": 3.8}, {"celsius": 250, "log10_per_second": {"r²SCAN+rVV10": 3.7, "CCSD(T) on a cluster": 2.0, "HSE06-D3(BJ)": 2.7, "rev-vdW-DF2": 4.1, "RPBE": null, "ωB97M-V": 2.1}, "spread_in_decades": 2.1}, {"celsius": 600, "log10_per_second": {"r²SCAN+rVV10": 7.5, "CCSD(T) on a cluster": 6.4, "HSE06-D3(BJ)": 6.9, "rev-vdW-DF2": 7.7, "RPBE": null, "ωB97M-V": 6.5}, "spread_in_decades": 1.3}]}, {"of": "Backwards from the path's end over the saddle.", "rates": [{"celsius": 25, "log10_per_second": {"r²SCAN+rVV10": -11.9, "CCSD(T) on a cluster": -17.9, "HSE06-D3(BJ)": -13.6, "rev-vdW-DF2": -9.7, "RPBE": -8.3, "ωB97M-V": -18.7}, "spread_in_decades": 9.0}, {"celsius": 250, "log10_per_second": {"r²SCAN+rVV10": -1.3, "CCSD(T) on a cluster": -4.7, "HSE06-D3(BJ)": -2.2, "rev-vdW-DF2": 0.0, "RPBE": 0.8, "ωB97M-V": -5.2}, "spread_in_decades": 5.2}, {"celsius": 600, "log10_per_second": {"r²SCAN+rVV10": 4.4, "CCSD(T) on a cluster": 2.4, "HSE06-D3(BJ)": 3.8, "rev-vdW-DF2": 5.2, "RPBE": 5.7, "ωB97M-V": 2.1}, "spread_in_decades": 3.1}]}]}, "notes": ["A separate search over sites and conformers found no product of this equation alone that lies more than 0.05 eV below this path's."], "states": {"about": "All of these are r²SCAN+rVV10's, unless a key names another method. An atom's number is its place in the cell, and a bonded neighbour is any atom within about 1.3 times the sum of the covalent radii, which at a saddle can be a mere contact. Energies count from the surface before the step, with any arriving gas far away. An imaginary wavenumber is from DFT's curvature along a direction that the optimiser's model gave, so its size is a lower limit. Stiff vibrations are the harmonic ones above 1300 cm⁻¹, of the atoms around the reacting bonds alone. Bader's charges are left out where their basins were doubtful, and on a slab with covalent bonds between like atoms, where their signs can mislead. Löwdin's are on another scale, and are too positive by the electrons that their orbitals miss, as their mean shows. A slab's gap and edges are those of the whole thin slab at its k-points, surface states and underside included, so they aren't the material's own. Those points omit Γ, so they can overstate even the slab's gap, and serve only to compare states. Where a molecule has no bound empty level, its LUMO is a state of its box. The dipole is the whole cell's, and is positive where its positive end is on top.", "in_order": [{"state": "the surface before the step", "is": "a minimum", "lengths_Å": {"Si49–Si52": 2.42}, "stiff_vibrations_per_cm": [2147, 3814], "bonded_neighbours_Å": {"Si49": "O73 1.67, Si48 2.35, Si41 2.36, Si52 2.42", "Si52": "H78 1.49, Si44 2.35, Si43 2.35, Si49 2.42"}, "loewdin_charges_e": {"Si49": 0.62, "Si52": 0.11, "mean of all atoms": 0.04}, "gap_eV": {"r²SCAN+rVV10": 1.54, "HSE06-D3(BJ)": 1.99}, "band_edges_from_the_vacuum_eV": {"r²SCAN+rVV10": {"highest_filled": -4.92, "lowest_empty": -3.38}, "HSE06-D3(BJ)": {"highest_filled": -5.22, "lowest_empty": -3.23}}, "dipole_e_Å": 0.22}, {"state": "the arriving gas", "is": "a molecule of HBr", "lengths_Å": {"Br85–H86": 1.42}, "stiff_vibrations_per_cm": [2637], "bonded_neighbours_Å": {"Br85": "H86 1.42", "H86": "Br85 1.42"}, "loewdin_charges_e": {"Br85": -0.14, "H86": 0.22, "mean of all atoms": 0.04}, "homo_lumo_gap_eV": {"r²SCAN+rVV10": 6.8, "HSE06-D3(BJ)": 7.31}}, {"state": "the path's start", "is": "a minimum", "lengths_Å": {"Si49–Br85": 3.93, "Si52–H86": 3.63, "Br85–H86": 1.53, "Si49–Si52": 2.42}, "stiff_vibrations_per_cm": [1492, 2167, 3681], "bonded_neighbours_Å": {"Si49": "O73 1.71, Si41 2.34, Si48 2.36, Si52 2.42", "Si52": "H78 1.49, Si44 2.35, Si43 2.35, Si49 2.42", "Br85": "H86 1.53", "H86": "Br85 1.53"}, "loewdin_charges_e": {"Si49": 0.56, "Si52": 0.12, "Br85": -0.27, "H86": 0.23, "mean of all atoms": 0.04}, "gap_eV": {"r²SCAN+rVV10": 1.56, "HSE06-D3(BJ)": 2.0}, "dipole_e_Å": -0.08}, {"state": "the saddle", "is": "a saddle", "energy_eV": 0.49, "lengths_Å": {"Si49–Br85": 3.33, "Si52–H86": 1.75, "Br85–H86": 1.96, "Si49–Si52": 2.84}, "angles_deg": {"H86–Br85–Si49": 27, "Si52–Si49–Br85": 66, "Br85–H86–Si52": 131, "Si49–Si52–H86": 38}, "imaginary_wavenumber_per_cm": 528, "stiff_vibrations_per_cm": [1302, 2198, 3694], "bonded_neighbours_Å": {"Si49": "O73 1.64, H86 1.82, Si41 2.35, Si48 2.36, Si52 2.84", "Si52": "H78 1.49, H86 1.75, Si43 2.36, Si44 2.36, Si49 2.84", "Br85": "none", "H86": "Si52 1.75, Si49 1.82"}, "loewdin_charges_e": {"Si49": 0.76, "Si52": 0.27, "Br85": -0.43, "H86": 0.04, "mean of all atoms": 0.04}, "gap_eV": {"r²SCAN+rVV10": 1.62, "HSE06-D3(BJ)": 2.06}, "dipole_e_Å": -0.3}, {"state": "the path's end", "is": "a minimum", "energy_eV": -1.04, "lengths_Å": {"Si49–Br85": 2.26, "Si52–H86": 1.48, "Br85–H86": 2.79, "Si49–Si52": 4.41}, "stiff_vibrations_per_cm": [2190, 2247, 3810], "bonded_neighbours_Å": {"Si49": "O73 1.65, Br85 2.26, Si48 2.34, Si41 2.36", "Si52": "H86 1.48, H78 1.49, Si44 2.35, Si43 2.35", "Br85": "Si49 2.26", "H86": "Si52 1.48"}, "loewdin_charges_e": {"Si49": 0.8, "Si52": 0.28, "Br85": -0.22, "H86": -0.05, "mean of all atoms": 0.04}, "gap_eV": {"r²SCAN+rVV10": 1.59, "HSE06-D3(BJ)": 2.04}, "dipole_e_Å": 0.15}]}, "structures": {"about": "Positions in Å of the reacting groups and the atoms that hold them, with the vacuum along +z. The minima and saddles are r²SCAN+rVV10's. The slab is periodic in its plane, so two bonded atoms may be printed a cell apart.", "the path's start": "Si41 4.17 6.72 13.63; Si43 4.01 1.43 13.75; Si44 6.74 4.14 13.72; Si48 1.41 4.00 13.80; Si49 3.27 4.96 14.89; Si52 4.95 3.22 14.94; O73 2.93 5.55 16.45; H78 5.32 2.90 16.35; Br85 2.40 3.28 18.34; H86 2.67 4.50 17.46", "the saddle": "Si41 4.21 6.71 13.59; Si43 3.99 1.41 13.77; Si44 6.73 4.18 13.69; Si48 1.38 3.99 13.84; Si49 3.09 5.16 14.96; Si52 5.06 3.12 14.98; O73 2.71 5.99 16.32; H78 5.64 2.74 16.29; Br85 2.73 2.93 17.41; H86 3.67 3.69 15.87", "the path's end": "Si41 4.15 6.76 13.77; Si43 4.04 1.38 13.74; Si44 6.78 4.13 13.74; Si48 1.36 4.00 13.71; Si49 2.57 5.53 15.00; Si52 5.72 2.45 14.99; O73 1.41 6.57 15.56; H78 6.77 1.40 15.06; Br85 3.33 4.58 16.91; H86 5.39 2.78 16.39"}, "run_times": ["search for the step's paths with the learned potential PET-MAD and D3(BJ) (86 atoms): 2,160 s on 16 vCPUs (AMD EPYC).", "starts for a second search with the learned potential PET-MAD and D3(BJ) (86 atoms): 193 s on 8 vCPUs (AMD EPYC).", "searches for saddles and their ends with a learned potential, and not DFT (86 atoms): 57 s on one shared H100.", "single points on a second search's paths with the learned potential PET-MAD and D3(BJ) (86 atoms): 48 s on 4 vCPUs (AMD EPYC).", "r²SCAN+rVV10 relaxation, with the learned potential PET-MAD choosing the steps, 7 runs (84 to 86 atoms): 32 to 89 s each on 16 vCPUs (AMD EPYC, Intel Xeon).", "r²SCAN+rVV10 single point, with a search for lower electronic states, 10 runs (84 to 86 atoms): 50 to 169 s each on 16 vCPUs (AMD EPYC, Intel Xeon, Intel Xeon Platinum 8259CL).", "r²SCAN+rVV10 relaxation of a molecule in the DFT code, with the learned potential PET-MAD choosing the steps (2 atoms): 13 s on 8 vCPUs (AMD EPYC).", "r²SCAN+rVV10 single point of a molecule in the DFT code, with a search for lower electronic states (2 atoms): 16 s on 8 vCPUs (AMD EPYC).", "r²SCAN+rVV10 search for saddles and their ends in the DFT code, with the learned potential PET-MAD choosing the steps (86 atoms): 532 s on 16 vCPUs (AMD EPYC).", "search for the lowest product with the learned potential PET-MAD and D3(BJ) (86 atoms): 221 s on 16 vCPUs (Intel Xeon).", "first guesses at the step's saddles with the learned potential PET-MAD and D3(BJ) (86 atoms): 159 s on 16 vCPUs (AMD EPYC).", "relaxations with a learned potential, and not DFT (86 atoms): 46 s on one shared H100.", "checks of the proposed structures with the learned potential PET-MAD and D3(BJ) (86 atoms): 13 s on 8 vCPUs (AMD EPYC).", "rev-vdW-DF2 single point of a molecule in the DFT code, with a search for lower electronic states (2 atoms): 11 s on 8 vCPUs (AMD EPYC).", "RPBE single point of a molecule in the DFT code, with a search for lower electronic states (2 atoms): 6 s on 8 vCPUs (AMD EPYC).", "HSE06-D3(BJ) single point of a molecule in the DFT code, with a search for lower electronic states (2 atoms): 13 s on 8 vCPUs (AMD EPYC).", "ωB97M-V single point of a molecule in the DFT code, with a search for lower electronic states (2 atoms): 33 s on 8 vCPUs (AMD EPYC).", "rev-vdW-DF2 single point, with a search for lower electronic states (84 atoms): 97 s on 16 vCPUs (Intel Xeon).", "RPBE single point, with a search for lower electronic states (84 atoms): 83 s on 16 vCPUs (Intel Xeon).", "HSE06-D3(BJ) single point, with a search for lower electronic states (84 atoms): 20 s on one H200.", "ωB97M-V single point, with a search for lower electronic states (84 atoms): 35 s on one H200.", "rev-vdW-DF2 single points on 3 structures in the DFT code, with a search for lower electronic states (86 atoms): 172 s on 16 vCPUs (Intel Xeon).", "RPBE single points on 3 structures in the DFT code, with a search for lower electronic states (86 atoms): 94 s on 16 vCPUs (AMD EPYC).", "HSE06-D3(BJ) single points on 3 structures in the DFT code, with a search for lower electronic states (86 atoms): 50 s on one H200.", "ωB97M-V single points on 3 structures in the DFT code, with a search for lower electronic states (86 atoms): 105 s on one H200.", "r²SCAN+rVV10 force constants by finite differences in the DFT code, 4 runs (84 to 86 atoms): 422 to 740 s each on 16 vCPUs (AMD EPYC, Intel Xeon).", "r²SCAN+rVV10 force constants by finite differences in the DFT code (2 atoms): 20 s on 8 vCPUs (AMD EPYC).", "search for adsorbed complexes with the learned potential PET-MAD and D3(BJ) (86 atoms): 492 s on 16 vCPUs (AMD EPYC).", "single points of a molecule or a capped cluster in HSE06-D3(BJ), ωB97M-V, r²SCAN+rVV10, in a triple-zeta basis, in the DFT code, 5 runs (2 to 26 atoms): 5 to 60 s each on 8 vCPUs (AMD EPYC, Intel Xeon).", "CCSD(T) of a molecule or a capped cluster in a triple-zeta basis, with MP2 in a quadruple-zeta one, in the DFT code, 4 runs (24 to 26 atoms): 121 to 227 s each on 32 vCPUs (AMD EPYC, Intel Xeon).", "CCSD(T) of a molecule or a capped cluster in a triple-zeta basis, with MP2 in a quadruple-zeta one, in the DFT code (2 atoms): 6 s on 8 vCPUs (AMD EPYC)."]}